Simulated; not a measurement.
{"formula": "FeNiB", "space_group": "Ima2", "property": "magnetic moments under pressure", "method": {"name": "r²SCAN, from cells of slightly less and more volume with the shape and atoms relaxed, at 0 K", "program": "dft", "known_error": "In our tests of r²SCAN on three strongly magnetic metals, the net moment's fall with pressure was within 12% of the measured one in two of them, but three times too small in YFe₂, and in 29 crystals whose d ln m/d ln V was 1 or more, another meta-GGA found no magnetic order in half, and typically differed by a factor of two in the rest."}, "notes": ["The remaining notes are on the crystal's structure and ground state.", "r²SCAN puts the magnetic metals Cr, Fe and Co too low in energy beside many of their compounds, so one that has been made can seem unstable, most of all where that element is among its competing phases.", "r²SCAN can give a metal moments that are too large, or that the real one lacks, and can choose the wrong order."], "values": {"log_moment_slope_with_log_volume": 0.58, "hydrostatic_bulk_modulus_GPa": 253}, "structure": {"cell": {"a": 4.174, "b": 5.073, "c": 5.039}, "sites": [["Fe", "4b", 0.25, 0.162, 0], ["Ni", "4b", 0.25, 0.6597, 0.1627], ["B", "4a", 0, 0, 0.3345]], "relaxed_in": "r²SCAN", "starting_structure": "a calculated one from the Open Quantum Materials Database"}, "ground_state": {"method": "r²SCAN", "program": "dft", "energy_above_hull_meV_per_atom": 51, "magnetic_order": "ferromagnetic"}, "notes_on_the_results": {"notes": ["With 2% less and more volume (steps of 0.02 in ln V), and the shape and atoms relaxed, in the same magnetic order, the pressure changes by +5.28 and −4.83 GPa, which is a bulk modulus of 253 GPa. Each 1% of volume changes a by 0.37%, b by 0.33% and c by 0.29%.", "The integral of the spin density's size, which is 1.09 μB per atom, changes by −1.18% when squeezed and by +1.13% when stretched, so d ln m/d ln V is 0.58. The net moment changes by −0.022 and +0.020 μB per formula unit."]}, "run_times": {"this_property": ["r²SCAN relaxation in a fixed cell, 6 runs (6 atoms, 12×12×12 k-mesh, spin-polarised): from 9 s (1 step) to 71 s (4 steps) on 16 vCPUs, summing to 3.7 min."]}}